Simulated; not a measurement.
{"formula": "ZrSe3", "space_group": "Cmcm", "property": "quasiparticle band gap", "method": {"name": "G₀W₀ from r²SCAN, without phonons or spin–orbit coupling, but for the values that name the coupling", "program": "dft", "known_error": "In our tests on nine chalcogenides, nitrides and silicides of early transition metals, G₀W₀ from r²SCAN missed the measured gap by 0.15 eV on average, and was usually too wide."}, "notes": ["For the gap with spin–orbit coupling, each band edge is moved as the coupling moves it in r²SCAN.", "The DFT code gives the quasiparticle levels, and our own scripts extrapolate them in plane waves and k-points and interpolate them onto a denser mesh of k-points.", "Coordinates of k are in the reciprocal axes of the conventional cell."], "values": {"band_gap_eV": 1.31, "gap_type": "indirect", "valence_top_at": "zone-boundary point k = (0, 1, 0)", "conduction_bottom_at": "near k = (0.5, 0, 0)", "least_direct_gap_eV": 1.51, "least_direct_gap_at": "zone-boundary point k = (0, 1, 0)", "numerical_error_eV": 0.06, "quasiparticle_weight_at_valence_top": 0.76, "quasiparticle_weight_at_conduction_bottom": 0.77, "gap_between_the_same_states_in_r²SCAN_eV": 0.57, "gap_between_the_same_states_with_bare_exchange_eV": 5.5, "band_gap_with_spin_orbit_eV": 1.26, "least_direct_gap_with_spin_orbit_eV": 1.46}, "measured": ["Measured on ZrSe3 (ZrSe3 type, P21/m): optical gap 1.25 eV.", "Measured on ZrSe3 (ZrSe3 type, P21/m): optical gap 1.2 eV (optical absorption)."], "structure": {"cell": {"a": 5.436, "b": 19.131, "c": 3.763}, "sites": [["Zr", "4c", 0, 0.173, 0.25], ["Se", "4c", 0, 0.7232, 0.25], ["Se", "8g", 0.2162, 0.9121, 0.25]], "relaxed_in": "r²SCAN+rVV10", "starting_structure": "a calculated one from the Alexandria database"}, "ground_state": {"method": "r²SCAN+rVV10", "program": "dft", "energy_above_hull_meV_per_atom": 6, "band_gap_eV": 0.56, "magnetic_order": "none"}, "notes_on_the_results": {"notes": ["G₀W₀ starts from r²SCAN without rVV10, whose gap on this structure is 0.57 eV.", "On 256 k-points, with the screening and the empty bands cut off at 100 eV, G₀W₀'s gap is an unconverged 1.20 eV. Extrapolating the mesh, from 32 and 256 points, changes that by 0.00 eV. Extrapolating the basis, by runs with harder PAW files and cutoffs of up to 260 eV on a coarser mesh, and by a remainder that is fitted to higher cutoffs in small cells, changes it by +0.11 eV. The numerical error is about ±0.06 eV, mostly from the basis.", "The remaining notes are on the crystal's structure and ground state.", "The crystal lies 6 meV per atom above another structure of this formula, a measured one (COD 1538873) in space group P2_1/m."]}, "run_times": {"this_property": ["G₀W₀@r²SCAN quasiparticle energies with their ground state, 4 runs (8 atoms): from 18 s (2×2×2 k-mesh, 504 bands, 100 eV screening cutoff) to 62 s (2×2×2 k-mesh, 1,002 bands, 165 eV screening cutoff) on 4 vCPUs (AMD EPYC), summing to 2.5 min.", "G₀W₀@r²SCAN quasiparticle energies with their ground state (8 atoms, 2×2×2 k-mesh, 1,923 bands, 260 eV screening cutoff): 55 s on 16 vCPUs (AMD EPYC).", "r²SCAN+rVV10 single point with band energies, 2 runs (8 atoms, 120 k-points): 9 s (bands at 3 k-points) and 12 s (bands at 20 k-points) on 4 vCPUs (AMD EPYC).", "G₀W₀@r²SCAN quasiparticle energies with their ground state (8 atoms, 256 k-points, 504 bands, 100 eV screening cutoff): 3.5 min on 16 vCPUs (Intel Xeon).", "r²SCAN+rVV10 single point with band energies (8 atoms, 120 k-points, bands at 41 k-points): 48 s on 4 vCPUs (Intel Xeon).", "r²SCAN single point, 2 runs (8 atoms): 6 s (48 k-points) and 10 s (192 k-points) on 4 vCPUs (AMD EPYC).", "r²SCAN single point with band energies, 3 runs (8 atoms, 120 k-points): from 12 s (bands at 26 k-points) to 22 s (bands at 127 k-points) on 4 vCPUs (AMD EPYC), summing to 47 s.", "r²SCAN+SOC single point with band energies (8 atoms, 80 k-points, with a search for the band edges over many further k-points): 14 s on 16 vCPUs (AMD EPYC).", "r²SCAN single point with band energies (8 atoms, 120 k-points, bands at 3 k-points): 9 s on 4 vCPUs (AMD EPYC).", "Together these used 93 vCPU-minutes."]}}